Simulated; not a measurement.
{"formula": "NaPr(SeO4)2", "space_group": "P-1", "property": "point defect", "of": {"defect": "interstitial H"}, "method": {"name": "DD-RSH-CAM supercell at one k-point, with the atoms held where r²SCAN left them after a search in PBEsol, and corrected for its size", "program": "VASP 6.6.1, with our DFT code for the band gap and the permittivities, and pydefect 0.10.1 for the correction", "known_error": "Hydrogen's levels were 0.13 eV from measured ones on average in eight semiconductors, though in wide gaps it came out deep where a shallow state is also seen."}, "notes": ["Charges from +1 to −1 were calculated, in a supercell of 72 atoms whose images lie 9.7 Å apart. There, at one mean-value k-point, away from Γ, VASP relaxed eleven defect structures with PBEsol, and then, with r²SCAN, the best at each charge that the defect held. A relaxation stops, often at its first step in the second functional, once it is predicted to gain under 4 meV more in the first or 8 meV in the second, and that gain is counted. One that runs out of steps may have up to 50 meV left. The size correction (after Kumagai and Oba) uses a static permittivity of 6.9 to 9.5 by axis.", "Only its likeliest places were calculated, so a lower one may have been missed. Only the nearest neighbours are listed, so longer bonds may be left out.", "In our tests on nine oxides of Zn, Cd or main-group metals, DD-RSH-CAM's gap was always wider than the measured one, by 0.7 eV on average. So this gap may be too wide, and levels may lie nearer one edge or both than is given.", "The remaining notes are on the crystal's structure and ground state.", "Pr is calculated as trivalent, with its 4f electrons held in the core, so their moment and levels are left out. Its PAW file is pslibrary's, regenerated with an added f projector that was set by agreement with VASP.", "Pr's filled 4f level can really lie above the anions' bands, and narrow the gap greatly.", "The gap in r²SCAN is usually too narrow, unless a real 4f level lies inside it."], "caution": "Some of these results are doubtful; see the notes after them.", "values": {"host_band_gap_eV": 8.46, "stable_charges": [1, -1], "transition_levels": [{"charges": "+1/-1", "above_valence_band_eV": 5.11, "below_conduction_band_eV": 3.35}]}, "structure": {"cell": {"a": 6.611, "b": 7.158, "c": 7.382, "alpha": 80.85, "beta": 82.91, "gamma": 89.58}, "sites": [["Na", "2i", 0.0723, 0.1915, 0.2171], ["Pr", "2i", 0.3566, 0.694, 0.3009], ["Se", "2i", 0.1339, 0.3146, 0.7162], ["Se", "2i", 0.4274, 0.7856, 0.7883], ["O", "2i", 0.0058, 0.8534, 0.3381], ["O", "2i", 0.0327, 0.5161, 0.2613], ["O", "2i", 0.2575, 0.2443, 0.8932], ["O", "2i", 0.2725, 0.7972, 0.9784], ["O", "2i", 0.2859, 0.7865, 0.6201], ["O", "2i", 0.3213, 0.3871, 0.5481], ["O", "2i", 0.4096, 0.0356, 0.2593], ["O", "2i", 0.4358, 0.4052, 0.1812]], "relaxed_in": "r²SCAN", "starting_structure": "a calculated one from the Materials Project"}, "ground_state": {"method": "r²SCAN", "program": "our DFT code", "energy_above_hull_meV_per_atom": 0, "magnetic_order_without_4f_moments": "none"}, "notes_on_the_results": {"notes": ["VASP then ran DD-RSH-CAM on four of the defect's structures and on the perfect cell, with the atoms held. Those are the states that were stable in r²SCAN or might become so, and the hybrid hasn't tested any other charge. The valence-band top is the perfect cell's highest level, moved by r²SCAN's step from its k-point to the true top, and the gap of 8.5 eV is DD-RSH-CAM's by our DFT code. The 4f electrons of Pr are held in the core, so any band edge, level or trapping that they would bring is left out. DD-RSH-CAM's share of exact exchange falls from 100% at short range to 34% at long range, which is the inverse of the crystal's electronic permittivity, and is half way between at 0.4 Å.", "As the Fermi level rises through the gap, the defect's charge goes from +1 to −1. (+1/−1) lies 5.11 eV above the valence-band top and 3.35 eV below the conduction-band bottom. It takes more than one electron at once (negative U), and there the charge 0 lies 1.00 eV higher.", "Counting from the valence-band top, the study from r²SCAN's energies, in HSE06's gap of 5.8 eV, has (+1/−1) at 3.50 eV. That puts (+1/−1) 2.28 eV below HSE06's conduction-band bottom.", "At a charge of +1, it has 2 O at 1.16 to 1.26 Å. At a charge of −1, it has 1 O at 0.98 Å, and one O atom has moved 1.2 Å off its site.", "At a charge of −1, DD-RSH-CAM leaves a force of 2.4 eV/Å, net of any in the perfect cell, on an atom, so that state might gain up to some tenths of an eV by relaxing.", "In r²SCAN the lowest state at a charge of −1 came from the proton's own structure, and lies 1.50 eV below the best from the other starting structures."]}, "run_times": {"this_property": ["Our DFT code, r²SCAN DFPT permittivity and Born charges with their ground state (24 atoms, 36 k-points, 4×4×4 k-mesh for the field's response in a reduced basis): 3.3 min on 16 vCPUs (AMD EPYC).", "Our DFT code, RPA@r²SCAN dielectric matrix at one q-point with its ground state (24 atoms, 2 k-points, 1,427 empty bands, 150 eV screening cutoff): 59 s on 16 vCPUs (Intel Xeon).", "Our DFT code, DD-RSH-CAM single point (24 atoms, 16 k-points): 1.7 min on 16 vCPUs (AMD EPYC).", "Our DFT code, r²SCAN single point (24 atoms, 36 k-points): 24 s on 4 vCPUs (AMD EPYC).", "Our DFT code, HSE06 single point (24 atoms, 16 k-points): 1.8 min on 16 vCPUs (AMD EPYC).", "Our DFT code, r²SCAN single point with band energies (24 atoms, 60 k-points, bands at 4 k-points): 10 s on 16 vCPUs (AMD EPYC).", "Our DFT code, r²SCAN DFPT Γ-point phonons, permittivity and Born charges with their ground state (24 atoms, 36 k-points, 4×4×4 k-mesh for the field's response in a reduced basis): 30 min on 16 vCPUs (AMD EPYC).", "pydefect, finite-size charge corrections, 15 runs: 2 to 3 s each on 4 vCPUs (AMD EPYC), summing to 36 s.", "Its runs, timed or not, include those on the perfect crystal, and the semilocal search for the defect's structures."]}}